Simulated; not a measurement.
{"formula": "La8CoNiPt2", "space_group": "P2/m", "property": "relaxed structure and formation energy", "method": {"name": "r²SCAN", "program": "dft", "known_error": "On magnetic metals in our tests, it missed measured formation enthalpies by 0.08 eV per atom and volumes by 2% on average. Its competing phases and elements may have used any of our builds. Put on one zero, their energies agreed within 0.13 meV per atom in nine of ten, but about one magnetic run in fifty ended in another state."}, "notes": ["A learned potential took the relaxation's first steps, and DFT finished it. No distortion of lower symmetry was looked for, except any that an order of spins or orbitals brings, so the crystal may be unstable against one.", "The values with spin–orbit coupling rest on a further run, with no atom moved and the spins started along c. All the others leave it out.", "The hull is built from a list of measured and predicted phases of these elements, in the same method. Most of those were relaxed by a learned potential and then loosely by DFT, which in a few left the potential's cell as it was.", "In our tests the cohesive energies of 22 transition metals missed by 0.4 eV per atom on average, and a compound carries its elements' errors in proportion.", "The states at the Fermi level are averaged over about 0.1 eV.", "A label such as La1 counts that element's sites, in the structure's order.", "Our list of phases has no other structure of this formula, so none was compared.", "r²SCAN puts the magnetic metals Cr, Fe and Co too low in energy beside many of their compounds, so one that has been made can seem unstable, most of all where that element is among its competing phases. In our tests, the formation energies of CoSb, Co₂P, Zr₂Co, HfCo₂, FeGe, FeSi and Cr₃Si lay about 0.1 to 0.2 eV per atom above measured ones, but those of Pt's alloys with Cr or Fe (CrPt₃, FePt, FePt₃ and Fe₃Pt) lay about as far below."], "caution": "Some of these results are doubtful; see the notes after them.", "structure": {"cell": {"a": 6.256, "b": 8.778, "c": 6.919, "beta": 89.07}, "sites": [["La", "2m", 0.3791, 0, 0.7488], ["La", "2n", 0.3846, 0.5, 0.7504], ["La", "4o", 0.1144, 0.242, 0.2261], ["Co", "1a", 0, 0, 0], ["Ni", "1b", 0, 0.5, 0], ["Pt", "2l", 0.5, 0.2509, 0.5]], "relaxed_in": "r²SCAN", "before_relaxation": {"source": "a calculated one from the Alexandria database", "space_group": "P2/m", "cell": {"a": 6.814, "b": 8.408, "c": 6.883, "beta": 90.1}, "sites": [["La", "2m", 0.3416, 0, 0.7459], ["La", "2n", 0.3464, 0.5, 0.7486], ["La", "4o", 0.1482, 0.2416, 0.2245], ["Co", "1a", 0, 0, 0], ["Ni", "1b", 0, 0.5, 0], ["Pt", "2l", 0.5, 0.2509, 0.5]]}}, "values": {"formation_energy_eV_per_atom": -0.437, "energy_above_hull_meV_per_atom": 99, "cohesive_energy_eV_per_atom": 4.79, "band_gap_eV": 0.0, "states_at_fermi_level_per_eV_per_atom": 0.77, "unenhanced_sommerfeld_coefficient_mJ_per_K2_per_mol_of_atoms": 1.82, "density_g_per_cm3": 7.08, "volume_Å3_per_atom": 31.66, "magnetic_order": "ferromagnetic", "kind_of_order_is_decided_in_this_method": false, "net_moment_μB_per_formula_unit": 0.79, "formation_energy_with_spin_orbit_eV_per_atom": -0.429, "band_gap_with_spin_orbit_eV": 0.0, "states_at_fermi_level_with_spin_orbit_per_eV_per_atom": 0.75, "dimensions_of_bonding": 3, "is_polar": false, "nearest_neighbours_Å": {"La–Co": 2.74, "La–Ni": 2.85, "La–Pt": 2.87}, "neighbours": {"La1": "2 Pt at 2.89 Å, 1 Co at 2.92 Å and 6 La at 3.74 to 3.82 Å", "La2": "2 Pt at 2.87 Å, 1 Ni at 2.94 Å and 6 La at 3.73 to 3.87 Å", "La3": "1 Co at 2.74 Å, 1 Ni at 2.85 Å, 1 Pt at 3.09 Å and 6 La at 3.46 to 4.03 Å", "Co": "6 La (4 at 2.74 and 2 at 2.92 Å) [octahedron, angles 78 to 102°]", "Ni": "6 La (4 at 2.85 and 2 at 2.94 Å) [octahedron, angles 75 to 105°]", "Pt": "6 La (2 at 2.87, 2 at 2.89 and 2 at 3.09 Å) [octahedron, angles 79 to 101°]"}, "lowest_mixture_of_other_formulas": [{"formula": "La7Pt3", "space_group": "P6_3mc", "share_of_atoms": 0.556, "formation_energy_eV_per_atom": -0.844, "structure_is_from": "the Materials Project"}, {"formula": "La7Ni3", "space_group": "P6_3mc", "share_of_atoms": 0.278, "formation_energy_eV_per_atom": -0.2, "structure_is_from": "the Materials Project"}, {"formula": "LaCo", "space_group": "P6_3/mmc", "share_of_atoms": 0.167, "formation_energy_eV_per_atom": -0.07, "structure_is_from": "our own calculations"}], "energy_above_that_mixture_meV_per_atom": 99}, "notes_on_the_results": {"notes": ["The formation energy is relative to double hcp La, ferromagnetic fcc Co (lower in r²SCAN than its usual form), ferromagnetic fcc Ni and fcc Pt.", "The magnetic order is undecided, since a rougher run with opposed spins, which are slight within the atomic spheres, ended near or below parallel spins and wasn't followed up. DFT often gives a metal weak moments that the real one lacks, so this one's may not be real."]}, "run_times": {"relaxation_and_ground_state": ["The learned potential PET-OMat, first guess at the structure, which DFT may not use (12 atoms): 9 s on 4 vCPUs (Intel Xeon).", "r²SCAN single point, 2 runs (12 atoms): 21 s (90 k-points, light settings) and 53 s (36 k-points, spin-polarised) on 4 vCPUs (Intel Xeon).", "r²SCAN single point, 21 runs: from 15 s (12 atoms, 100 k-points, spin-polarised, light settings) to 4.6 min (24 atoms, 45 k-points, spin-polarised, light settings) on 16 vCPUs, summing to 30 min.", "r²SCAN relaxation (12 atoms, 96 k-points, spin-polarised, 9 steps): 3.0 min on 16 vCPUs (Intel Xeon).", "r²SCAN single point with band energies (12 atoms, 224 k-points, bands at 204 k-points, spin-polarised): 3.3 min on 16 vCPUs (Intel Xeon).", "r²SCAN single point with density of states (12 atoms, 60 k-points, 480-point k-mesh for the density of states, spin-polarised): 76 s on 16 vCPUs (Intel Xeon).", "r²SCAN+SOC single point with density of states (12 atoms, 60 k-points, 480-point k-mesh for the density of states): 5.6 min on 16 vCPUs (Intel Xeon).", "Together these used 12 vCPU-hours."]}}